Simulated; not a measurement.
{"material": "amorphous La₂₂Ta₂₂Te₅₆ oxide", "family": "optical oxide films and glasses", "design": {"base": "Te", "second": "Ta", "second_percent": 22, "third": "La", "third_percent": 22, "fourth": null, "fourth_percent": 0}, "nominal_atomic_percent": {"La": 7.33, "O": 66.67, "Ta": 7.33, "Te": 18.67}, "method": "One cell of this glass, which learned potentials quenched from the melt and DFT then relaxed. One cell's values scatter about the glass's. Springs kept the hot anions from pairing. So fast a quench leaves more disorder than a real glass has, and the composition may really crystallise or unmix. VASP then calculated the cells in r²SCAN+rVV10 at one k-point, without spin. A cell counts as relaxed if no force is over 0.15 eV/Å. A learned potential proposes how the ions follow a strain or a field, and directions in which it slides are pinned. That can leave one cell's modulus a fifth too high. The moduli are Voigt's averages, an upper bound. Neighbours are counted within 1.32 times the cation's usual distance to its three nearest anions, and their means are over the cations. The mean bond length averages each kind of bond's median. The formation energy is from the elements' crystals and molecules, whose runs had their own cutoff and k-meshes, with no correction. The electrons' responses are plain r²SCAN's. The spectrum is of independent electrons on a finer mesh, with the empty bands raised by HSE06's shift. Tauc's line is fitted where α is 30,000 to 200,000 per cm, and no gap is given where it ends well below the cells' lowest transitions. The index is at 633 nm, from ε∞ in a finite field, with that spectrum's dispersion.", "check_against_measurements": {"summary": "Against measurements on dense films and bulk glasses of oxides and oxynitrides, this method's mean error, and its root-mean-square error in a change, were: density 1% low and 5% (45 cases); Young's modulus 18% low and 21% (29 cases); index 1% high and 3% (34 cases); dielectric constant κ 3% low and 37% (76 cases); Tauc gap 13% low and 23% (31 cases, and 1 with no value). Over amorphous materials of all sorts, they were 1% high and 2% for 50 bond lengths, and 1% high and 13% for 53 coordination numbers. No formation energy or thermal conductivity was compared.", "properties": {"density": {"bar": "met", "least_change_taken_as_resolved": "12%"}, "Young's modulus": {"bar": "missed, with an error in a change of 21% (23% among films), against a bar of 11% and 64% for predicting no change", "least_change_taken_as_resolved": "26%"}, "refractive index": {"bar": "missed, with an error in a change of 4.1% among films, against a bar of 3.5% and 19% for predicting no change", "least_change_taken_as_resolved": "7%"}, "dielectric constant κ": {"bar": "missed, with an error in a change of 37% (45% among films), against a bar of 15% and 90% for predicting no change", "least_change_taken_as_resolved": "57%"}, "Tauc gap": {"bar": "missed, with an error in a change of 23%, against a bar of 9% and 39% for predicting no change", "least_change_taken_as_resolved": "26%"}, "mean bond length": {"bar": "missed, with an error in a change of 2.7% among films, against a bar of 2% and 22% for predicting no change", "least_change_taken_as_resolved": "4%"}, "mean coordination number": {"bar": "missed, with an error in a change of 13% (15% among films), against a bar of 10% and 69% for predicting no change", "least_change_taken_as_resolved": "17%"}}}, "atoms_in_the_cell": {"La": 7, "O": 64, "Ta": 7, "Te": 18}, "density_g_per_cm3": 6.222, "youngs_modulus_gpa": 62.928, "mean_coordination": 5.281, "mean_bond_length_angstrom": 2.162, "formation_energy_ev_per_atom": -2.135, "bulk_modulus_gpa": 46.314, "shear_modulus_gpa": 24.706, "failures": [], "structure_from_the_learned_potential": {"cubic_cell_side_angstrom": 11.365, "positions_angstrom": {"La": [[9.407, 1.637, 4.866], [5.93, 2.525, 1.529], [7.551, 1.903, 8.107], [2.357, 10.545, 6.221], [3.721, 7.526, 8.398], [1.066, 8.949, 10.748], [3.756, 10.877, 2.487]], "O": [[5.367, 1.308, 8.924], [7.076, 1.598, 5.816], [7.616, 9.485, 1.206], [9.287, 8.77, 2.835], [1.833, 9.909, 4.058], [6.054, 3.792, 7.587], [8.757, 8.403, 7.519], [4.261, 3.895, 0.398], [8.823, 0.348, 2.79], [2.106, 3.411, 5.285], [4.488, 10.085, 8.217], [3.464, 8.059, 10.678], [6.731, 4.443, 4.909], [5.05, 5.878, 9.824], [10.195, 10.116, 8.988], [2.025, 6.918, 0.991], [7.437, 10.739, 7.933], [8.028, 5.752, 7.091], [0.774, 2.556, 0.106], [9.558, 0.745, 7.182], [10.785, 5.962, 6.271], [6.142, 8.142, 8.117], [8.753, 10.398, 5.223], [5.663, 1.212, 3.518], [3.457, 7.657, 2.947], [2.335, 4.509, 10.408], [2.518, 0.669, 7.92], [10.195, 5.746, 3.147], [4.088, 10.704, 10.845], [1.299, 6.785, 9.285], [6.038, 0.09, 1.127], [10.805, 7.415, 0.749], [1.345, 0.741, 2.421], [10.248, 9.932, 0.392], [1.585, 5.565, 3.796], [5.098, 9.6, 3.925], [2.211, 3.198, 2.491], [8.526, 8.353, 10.44], [7.133, 2.819, 10.809], [3.41, 5.173, 7.877], [5.011, 8.878, 1.261], [3.806, 1.518, 1.282], [3.879, 5.838, 5.197], [0.501, 5.048, 1.479], [9.613, 3.836, 0.376], [0.377, 0.973, 4.989], [2.867, 1.909, 10.2], [4.129, 8.487, 6.06], [1.714, 9.101, 8.295], [8.132, 6.486, 1.37], [3.102, 1.033, 4.406], [1.26, 11.22, 10.413], [10.989, 2.837, 3.297], [8.397, 3.879, 2.814], [1.61, 9.658, 1.514], [10.108, 1.167, 10.385], [0.195, 4.311, 8.411], [1.694, 7.626, 6.171], [5.98, 4.923, 2.263], [4.82, 0.111, 6.145], [9.741, 6.255, 8.983], [8.891, 3.717, 9.024], [9.372, 3.389, 6.427], [11.129, 9.665, 6.476]], "Ta": [[3.805, 0.46, 9.261], [1.581, 2.081, 4.026], [9.052, 8.067, 0.977], [9.35, 10.286, 7.019], [2.694, 2.884, 0.712], [10.318, 4.142, 2.182], [9.896, 4.87, 7.402]], "Te": [[0.342, 7.996, 7.408], [2.094, 5.35, 5.64], [0.564, 5.235, 10.044], [0.655, 6.693, 2.516], [7.447, 5.524, 3.188], [0.516, 10.456, 2.833], [8.017, 7.271, 8.841], [4.167, 4.292, 9.394], [7.929, 10.141, 3.196], [6.22, 5.299, 6.511], [5.23, 1.738, 5.266], [5.894, 10.015, 11.326], [9.251, 10.839, 10.45], [0.711, 1.523, 9.846], [5.96, 9.801, 6.994], [3.941, 7.138, 0.92], [8.167, 4.367, 10.627], [4.755, 7.79, 4.369]]}}, "structure_relaxed_by_dft": {"cubic_cell_side_angstrom": 11.406, "positions_angstrom": {"La": [[9.474, 1.632, 4.9], [5.929, 2.518, 1.514], [7.584, 1.91, 8.116], [2.383, 10.628, 6.248], [3.728, 7.553, 8.435], [1.097, 8.989, 10.801], [3.788, 10.919, 2.52]], "O": [[5.401, 1.32, 9.005], [7.112, 1.61, 5.816], [7.658, 9.557, 1.192], [9.309, 8.794, 2.827], [1.855, 9.938, 4.087], [6.101, 3.804, 7.586], [8.769, 8.43, 7.557], [4.256, 3.907, 0.383], [8.874, 0.321, 2.819], [2.15, 3.464, 5.269], [4.501, 10.141, 8.251], [3.497, 8.099, 10.745], [6.776, 4.485, 4.91], [5.022, 5.876, 9.84], [10.205, 10.164, 9.01], [2.043, 6.95, 1.008], [7.44, 10.771, 7.942], [8.05, 5.784, 7.082], [0.766, 2.54, 0.139], [9.559, 0.738, 7.201], [10.79, 5.98, 6.263], [6.149, 8.207, 8.165], [8.784, 10.412, 5.239], [5.7, 1.199, 3.531], [3.492, 7.657, 2.958], [2.3, 4.493, 10.395], [2.539, 0.686, 7.975], [10.244, 5.742, 3.079], [4.106, 10.754, 10.902], [1.311, 6.825, 9.345], [6.032, 0.064, 1.149], [10.85, 7.447, 0.733], [1.357, 0.722, 2.476], [10.283, 9.956, 0.363], [1.53, 5.61, 3.817], [5.042, 9.626, 3.989], [2.216, 3.2, 2.506], [8.534, 8.378, 10.468], [7.201, 2.801, 10.888], [3.41, 5.195, 7.874], [5.032, 8.907, 1.282], [3.811, 1.528, 1.311], [3.824, 5.933, 5.189], [0.535, 5.053, 1.476], [9.665, 3.868, 0.347], [0.418, 0.983, 5.056], [2.857, 1.878, 10.275], [4.127, 8.522, 6.116], [1.711, 9.143, 8.312], [8.152, 6.538, 1.366], [3.143, 1.049, 4.437], [1.233, 11.26, 10.434], [11.061, 2.824, 3.332], [8.5, 3.886, 2.831], [1.626, 9.696, 1.536], [10.171, 1.158, 10.423], [0.187, 4.377, 8.43], [1.678, 7.654, 6.196], [6.09, 4.875, 2.246], [4.866, 0.138, 6.194], [9.748, 6.291, 8.999], [8.903, 3.739, 9.065], [9.406, 3.393, 6.467], [11.151, 9.687, 6.504]], "Ta": [[3.839, 0.455, 9.307], [1.604, 2.094, 4.053], [9.093, 8.114, 0.964], [9.344, 10.306, 7.039], [2.698, 2.892, 0.72], [10.403, 4.094, 2.148], [9.916, 4.902, 7.418]], "Te": [[0.346, 8.059, 7.429], [2.06, 5.397, 5.642], [0.559, 5.275, 10.062], [0.628, 6.703, 2.501], [7.532, 5.52, 3.169], [0.548, 10.469, 2.865], [8.036, 7.303, 8.878], [4.133, 4.309, 9.388], [7.955, 10.171, 3.182], [6.272, 5.308, 6.52], [5.274, 1.739, 5.272], [5.897, 10.037, 11.388], [9.299, 10.89, 10.48], [0.721, 1.539, 9.899], [5.964, 9.828, 7.025], [3.948, 7.172, 0.95], [8.187, 4.362, 10.671], [4.739, 7.819, 4.424]]}}, "run_times": ["melt and quench on the learned potential PET-MAD-S 1.6 (with VASP's single points, to correct its pressure), 6 runs (96 to 102 atoms): 7,260 to 7,809 s each on 4 vCPUs (AMD EPYC).", "r²SCAN+rVV10 relaxation in VASP, 6 runs (96 to 102 atoms): 944 to 4,084 s each on 16 vCPUs (AMD EPYC, Intel Xeon).", "r²SCAN response to a field in VASP, 4 runs (96 to 102 atoms): 1,456 to 4,904 s each on 16 vCPUs (AMD EPYC, Intel Xeon).", "r²SCAN response to a field in VASP (again, by damped steps, as the Born charges had missed their sum rule) (99 atoms): 7,509 s on 16 vCPUs (AMD EPYC).", "r²SCAN+rVV10 force constants in VASP, 4 runs (96 to 102 atoms): 631 to 1,567 s each on 16 vCPUs (AMD EPYC, Intel Xeon).", "r²SCAN+rVV10 elastic constants in VASP, 6 runs (96 to 102 atoms): 1,095 to 1,727 s each on 16 vCPUs (AMD EPYC, Intel Xeon).", "HSE06 levels in VASP, 4 runs (96 to 102 atoms): 346 to 447 s each on 16 vCPUs (AMD EPYC, Intel Xeon).", "r²SCAN optical spectrum in VASP, 4 runs (96 to 102 atoms): 645 to 1,144 s each on 16 vCPUs (AMD EPYC, Intel Xeon)."]}